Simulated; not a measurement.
{"formula": "RhI3", "space_group": "C2/m", "property": "spin–orbit splittings at the band edges", "method": {"name": "r²SCAN with spin–orbit coupling", "program": "dft", "known_error": "In our tests on 11 semiconductors with no atom heavier than tellurium, r²SCAN's split-off energies were typically 5% under the measured ones (in Carrier and Wei, arXiv:cond-mat/0403409), while its gaps are usually too narrow, and its spin splittings have had only one test against measurement (Sakano et al., arXiv:1205.3005)."}, "notes": ["The bands, and so the gap, were made self-consistent with spin–orbit coupling, with no atom moved.", "The crystal has an inversion, which with time reversal keeps every level twofold, so no band's spins are split.", "Coordinates of k are in the reciprocal axes of the conventional cell.", "The remaining notes are on the crystal's structure and ground state.", "In our tests on compounds of Rh, Ir, Pd, Pt or Au with oxygen or a halogen, the gap in r²SCAN+rVV10 was typically 30 to 50% narrower than HSE06's, which may itself be too wide.", "With spin–orbit coupling a gap in r²SCAN+rVV10 is usually too narrow, so it needn't be nearer the real one than the gap without."], "values": {"r²SCAN_gap_without_the_coupling_eV": 1.16, "r²SCAN_gap_with_the_coupling_eV": 1.02, "valence_top_at": "Γ", "conduction_bottom_at": "near k = (0.19, 1, 0.35)", "valence_spin_splitting_meV": 0, "valence_spin_splitting_coefficient_α_eV_Å": 0, "conduction_spin_splitting_meV": 0, "conduction_spin_splitting_coefficient_α_eV_Å": 0}, "measured": ["Measured: optical gap 1.2 eV (powder)."], "structure": {"cell": {"a": 6.799, "b": 11.774, "c": 6.837, "beta": 107.87}, "sites": [["Rh", "4g", 0, 0.1666, 0], ["I", "4i", 0.2187, 0, 0.234], ["I", "8j", 0.2471, 0.3238, 0.2309]], "relaxed_in": "r²SCAN+rVV10", "starting_structure": "a calculated one from the Materials Project"}, "ground_state": {"method": "r²SCAN+rVV10", "program": "dft", "energy_above_hull_meV_per_atom": 0, "magnetic_order": "none"}, "notes_on_the_results": {"notes": ["Without the coupling, neither edge is a threefold level that lies clear of the other bands, so no split-off energy is given."]}, "run_times": {"this_property": ["r²SCAN single point, 2 runs (8 atoms): 5 s (32 k-points) and 13 s (160 k-points) on 4 vCPUs (Intel Xeon).", "r²SCAN single point with band energies, 3 runs (8 atoms, 32 k-points): from 12 s (bands at 34 k-points) to 15 s (bands at 69 k-points) on 4 vCPUs (Intel Xeon), summing to 40 s.", "r²SCAN+SOC single point with band energies (8 atoms, 32 k-points, with a search for the band edges over many further k-points): 21 s on 16 vCPUs (Intel Xeon).", "Together these used 9.5 vCPU-minutes."]}}